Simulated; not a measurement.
{"film": "amorphous In–Ga–Zn oxide (In:Ga:Zn = 4:1:1)", "defect": "an oxygen vacancy", "method": "Plane-wave PAW DFT in VASP 6.6.1, with the potentials In_d, Ga_d_GW, Zn, O and H, at 450 eV, in a periodic amorphous cell of about 72 metal atoms, made self-consistent at the one k-point (¼, ¼, ¼). Each run begins with a rough one in PBEsol, which in a charged cell gives a BRMIX warning, as it starts from neutral atoms. Every run is a single point at a structure that r²SCAN relaxed in our DFT code, in a cell that a learned potential had quenched. A defect's structure is a minimum from a search about one site. It needn't be the lowest there, nor its charge the stable one. The cell has one defect for about 100 O, and a uniform background cancels any charge. Its O are matched to the perfect film's by the least movement, which also names any vacant site, and a distance from the defect is from the nearest of that site and its H. r²SCAN and LAK are meta-GGAs, and HSE06 is a screened hybrid. A shift is a core electron's binding energy, as XPS sees it, less its element's mean in the perfect cell. An initial-state shift has no hole, and is that of the depth of r²SCAN's 1s level, for the metals too. A shift with the hole comes from the cost in total energy of taking an electron from one atom's O 1s, In 3d, Ga 2p or Zn 2p shell and out of the cell, while the valence electrons relax, without spin, and the atoms and the other core electrons are held. That cost less the 1s level's depth is set against its mean over eight O, or two atoms of that metal, drawn at random from the perfect cell, and the difference is added to the initial-state shift. A defect's cell is aligned with the perfect one on the levels of the half of the atoms that lie furthest from the defect. The atoms described are any hydroxyl's O, the nearest metal to any H on metal and, where electrons are trapped, the nearby metal or pair of metals whose spheres gain most s electrons in r²SCAN. Beside an H, those must also match the metals that hold the electrons in our DFT code. If that leaves no O or no metal, the most changed one is added, which is that within 4 Å whose 1s level the defect moves most, up or down. In, Ga and Zn count as bonded to O within 2.65, 2.35 and 2.5 Å, and to H within 2.45, 2.2 and 2.25, and H to O within 1.3.", "film's_making": "The film is modelled by 7 cubic, periodic and stoichiometric cells of 174 atoms, with no surface and no hydrogen of their own. A learned potential cooled each from a melt, at 10 K/ps from 1,900 to 700 K, at no pressure. 1 more of this film's cells was dropped for beginning to crystallise. r²SCAN relaxed the cells to zero pressure, though a cube keeps a shear stress of about 1 GPa, and aged them: it put a vacancy (neutral, and +2) or a proton at each O, or a hydride beside each metal atom, relaxed, undid that and relaxed again, and kept any form that was over 0.04 eV lower with no O–O or metal–metal bond. A wider search can still find lower ones. A sputtered or ALD film isn't made so, and its structure may differ.", "known_errors": "An initial-state shift can have the wrong sign beside a defect: in our first 450 or so defects, r²SCAN's hole added 0.4 to 1.0 eV at a hydroxyl, and took 0.3 to 1.0 eV from a metal with trapped electrons, 0.2 ± 0.1 from a hydride's metal and 0.1 ± 0.2 from an O beside a vacancy. Beside a charged defect that was alone, with no free carriers, the shifts would be roughly 0.2 eV higher for each positive charge and lower for each negative one, which can be 100% of them, and that isn't added. The few drawn atoms leave the zero of the shifts with a hole unsure by about 0.04 eV, or 8% of a shift of 0.5 eV. In five defects' cells, a cutoff of 600 eV or four k-points moved r²SCAN's shifts by at most 0.01 eV, or 2% of their mean size. Between gases, such shifts were within about 5% of those of PySCF with all electrons, though each metal had only two or three gases. No larger cell was tried, and no second code has repeated a film.", "lab_check": "Against hydroxyls' measured O 1s shifts in eight crystalline hydroxides and oxyhydroxides, r²SCAN's were 14% (0.16 eV) off on average, mostly too small, which passes our bar of 25%. LAK's and HSE06's were 12% off. In amorphous InGaZnO₄, ZnGa₂O₄ and ZnAl₂O₄, seven separations of O 1s from a metal's line, less the same in that metal's own oxide, were 92% (0.23 eV) off in r²SCAN, which misses that bar, though the sources themselves scatter by 0.1 to 0.3 eV. The shifts of metal–metal bonds in GaSe and InSe had the right sign and were 33% too small, but are too few for a test. No shift at a vacancy or a hydride was checked.", "series": "XPS shifts: oxygen vacancies in amorphous In–Ga–Zn oxide (In:Ga:Zn = 4:1:1)", "cell": {"name": "cell 6, site 86", "atoms_with_no_defect": "In48 Ga12 Zn12 O102", "side_Å": 13.17, "film's_density_g/cm³": 6.37}, "charge": "+2", "metals_about_the_vacant_site_in_the_perfect_film": "In2Ga", "atoms_within_4_Å_of_the_defect_or_described_below,_by_their_numbers_in_this_cell,_xyz_in_Å": "the vacant site: 0.00 0.00 0.00; O 110: 0.23 -1.49 -0.14; Ga 53: -0.47 -1.44 1.55; In 39: -0.67 -1.01 -1.95; In 15: 1.95 1.38 0.32; O 114: -1.53 -0.03 1.94; O 164: -2.64 -0.39 -0.85; O 160: 1.01 1.35 2.24; O 139: 0.60 2.72 -0.55; Zn 71: 2.08 -2.10 -0.20; In 46: -2.73 1.13 0.72; O 105: 2.98 -0.44 0.46; O 111: 1.33 -0.17 -2.81; O 133: 1.06 -1.55 2.58; O 161: -1.18 0.84 -2.98; In 26: -0.71 2.68 -2.10; O 73: -2.45 2.55 -0.85; In 33: -0.89 1.29 3.40; O 146: -1.63 -2.79 2.12; Zn 68: 1.74 0.04 3.58", "about_this_form": ["The film doesn't go back once this defect is undone, so its changes include a lasting rearrangement."], "atoms": [{"line": "O 1s of atom 110", "is": "the most changed O within 4 Å", "neighbours_(and_how_many_O_each_metal_has)": "Ga at 1.83 Å (4 O), Zn at 1.95 Å (4 O), In at 2.08 Å (6 O)", "from_the_defect_Å": 1.52, "in_the_perfect_film": "Ga at 1.89 Å (5 O), In at 2.27 Å (5 O), In at 2.28 Å (6 O), In at 2.34 Å (7 O)", "moved_from_there_Å": 1.29, "initial-state_shift_in_r²SCAN_eV": 0.36, "of_which_the_change_from_the_perfect_film_eV": 0.7, "shift_with_the_hole_eV": {"r²SCAN": 0.48, "LAK": 0.51, "HSE06": 0.47}}, {"line": "In 3d of atom 15", "is": "the most changed metal within 4 Å", "neighbours": "O at 2.08, 2.10, 2.14, 2.17 and 2.21 Å; nearest metal Zn at 3.16 Å", "from_the_defect_Å": 2.41, "in_the_perfect_film": "O at 2.11, 2.11, 2.17, 2.17, 2.27 and 2.29 Å; nearest metal In at 3.33 Å", "moved_from_there_Å": 0.3, "initial-state_shift_in_r²SCAN_eV": 0.3, "of_which_the_change_from_the_perfect_film_eV": 0.64, "shift_with_the_hole_eV": {"r²SCAN": 0.3, "LAK": 0.29, "HSE06": 0.33}}], "other_atoms_within_4_Å": {"columns": "the atom (and its neighbours), its distance from the defect in Å, its initial-state shift in r²SCAN, and the change in that from the perfect film, in eV", "rows": ["Ga 53 (4 O, was 5 O) 2.17 -0.21 0.07", "In 39 (6 O, was 7 O) 2.30 0.05 0.01", "O 114 (In2Ga) 2.48 0.01 0.25", "O 164 (In3Zn) 2.80 0.01 0.12", "O 160 (In3Zn) 2.81 0.09 0.20", "O 139 (In3, was In4) 2.84 0.05 0.32", "Zn 71 (4 O) 2.96 0.33 0.05", "In 46 (5 O) 3.04 0.21 -0.04", "O 105 (In3Zn) 3.05 0.57 0.24", "O 111 (In2Ga) 3.11 -0.14 -0.23", "O 133 (InGaZn, was InGaZn2) 3.19 0.00 -0.69", "O 161 (In4) 3.31 -0.04 0.13", "In 26 (5 O) 3.48 0.03 -0.04", "O 73 (In3Zn) 3.64 0.27 -0.07", "In 33 (6 O) 3.75 -0.16 0.01", "O 146 (InGa2, was In2Ga2) 3.87 0.40 0.56", "Zn 68 (4 O) 3.98 -0.06 -0.28"]}, "initial-state_shifts_in_r²SCAN_of_the_cell's_101_O": {"mean_change_from_the_perfect_film_of_the_11_within_4_Å_eV": 0.14, "greatest_eV": {"here": 0.71, "at_the_same_sites_in_the_perfect_film": 0.69}, "number_over_+0.8_eV": {"here": 0, "at_the_same_sites_in_the_perfect_film": 0}}, "rough_addition_to_the_shifts_beside_the_defect_if_it_were_alone,_with_no_background_or_free_carriers,_as_a_point_charge_in_the_film's_calculated_static_permittivity_eV": 0.36, "mean_seconds_for_one_hole_on_16_vCPUs,_with_the_last_two_starting_from_r²SCAN's_orbitals": {"the start in PBEsol": 290, "r²SCAN": 502, "LAK": 706, "HSE06": 2846}, "run_times": ["r²SCAN ground state, with core levels and field gradients, in VASP, 2 runs (173 to 174 atoms): 513 to 996 s each on 16 vCPUs (AMD EPYC).", "single points with a core hole in r²SCAN, then LAK, then HSE06, in VASP, 2 runs (173 atoms): 3,946 to 4,745 s each on 16 vCPUs (AMD EPYC).", "LAK ground state, with core levels and field gradients, in VASP (173 atoms): 967 s on 16 vCPUs (AMD EPYC).", "HSE06 ground state, with core levels and field gradients, in VASP (173 atoms): 3,101 s on 16 vCPUs (AMD EPYC)."]}